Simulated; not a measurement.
{"formula": "Rb2NaZn2H5C4O14", "space_group": "P2_1/c", "property": "effective masses", "method": {"name": "r²SCAN+rVV10 without spin–orbit coupling or phonons, as the bare bands' conductivity masses, averaged over each edge's carriers at 300 K", "program": "The DFT code and BoltzTraP2 26.3.1", "known_error": "We have no test on bands as narrow as its holes', whose masses depend strongly on the functional, and whose real carriers often hop as small polarons, while in our tests the electrons' masses of 12 semiconductors were 8% off HSE06's."}, "notes": ["A carrier's mass is the harmonic mean over directions.", "The distance to the next band is the least at one k-point, among the states within 0.1 eV of the edge.", "The remaining notes are on the crystal's structure and ground state.", "The gap in r²SCAN+rVV10 is typically 20 to 30% too narrow, by our tests."], "values": {"electron_mass_mₑ": 0.67, "electron_masses_by_direction_mₑ": {"at 5° from the normal to the bc plane": 0.6, "at 5° from c": 0.68, "along b": 0.73}, "electron_density_of_states_mass_mₑ": 0.65, "effective_density_of_conduction_states_at_300_K_per_cm3": 1.3e+19, "conduction_bottom_at": "Γ", "distance_to_the_next_conduction_band_eV": 0.56, "hole_mass_mₑ": 13, "hole_masses_by_direction_mₑ": {"at 4° from the normal to the ab plane": 6.0, "at 4° from a": 24, "along b": 36}, "hole_density_of_states_mass_mₑ": 12, "effective_density_of_valence_states_at_300_K_per_cm3": 1.1e+21, "valence_top_at": "Γ", "distance_to_the_next_valence_band_eV": 0.0}, "structure": {"cell": {"a": 5.177, "b": 11.101, "c": 11.611, "beta": 114.47}, "sites": [["Rb", "4e", 0.044, 0.1646, 0.574], ["Na", "2a", 0, 0, 0], ["Zn", "4e", 0.3309, 0.6052, 0.2957], ["H", "2d", 0.5, 0, 0.5], ["H", "4e", 0.0588, 0.6953, 0.6832], ["H", "4e", 0.3792, 0.6664, 0.7262], ["C", "4e", 0.2879, 0.0739, 0.3182], ["C", "4e", 0.4298, 0.1235, 0.9345], ["O", "4e", 0.0583, 0.0648, 0.3336], ["O", "4e", 0.2093, 0.1622, 0.9444], ["O", "4e", 0.2498, 0.7121, 0.7535], ["O", "4e", 0.2924, 0.1138, 0.2157], ["O", "4e", 0.3302, 0.6177, 0.4667], ["O", "4e", 0.4222, 0.0874, 0.8273], ["O", "4e", 0.4729, 0.5418, 0.0905]], "relaxed_in": "r²SCAN+rVV10", "starting_structure": "a measured one from the Crystallography Open Database"}, "ground_state": {"method": "r²SCAN+rVV10", "program": "dft", "energy_above_hull_meV_per_atom": 0, "magnetic_order": "none"}, "run_times": {"this_property": ["r²SCAN+rVV10 single point with band energies, 7 runs (56 atoms, 20 k-points): from 11 s (bands at 1 k-point) to 2.2 min (bands at 320 k-points) on 16 vCPUs (AMD EPYC), summing to 6.4 min.", "BoltzTraP2, band interpolation and Boltzmann transport (56 atoms, 8 bands, 437 irreducible k-points): 10 s on 4 vCPUs (Intel Xeon).", "Together these used 1.7 vCPU-hours."]}}